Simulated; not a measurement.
{"material": "amorphous Si₄₆B₃₀P₂₄ oxide", "nominal_atomic_percent": {"B": 10.1, "O": 66.33, "P": 8.08, "Si": 15.49}, "how_its_cells_were_made": "The learned potential PET-MAD-S 1.6 cooled 6 melts of about 99 atoms (starting temperature 4200 to 4500 K) at 120 K/ps, with its pressure corrected to DFT's, to 45% of their starting temperature, and then to 300 K in a few ps. VASP, in r²SCAN+rVV10 without spin, then relaxed each glass's atoms and volume at 0 K. Springs kept the hot anions from pairing. So fast a quench leaves more disorder than a real glass has, and the composition may really crystallise or unmix.", "cell": "Number 1 of 6. One cell's values scatter about the glass's.", "atoms_in_the_cell": {"B": 10, "O": 65, "P": 8, "Si": 15}, "structure": {"method": "A learned potential's quench, last relaxed in r²SCAN+rVV10 by our DFT code.", "cubic_cell_side_angstrom": 10.97, "positions_angstrom": {"B": [[3.11, 7.12, 8.46], [0.65, 3.69, 10.8], [6.84, 0.49, 6.53], [0.03, 9.99, 9.22], [4.7, 0.43, 10.14], [9.39, 8.9, 3.7], [4.9, 4.73, 0.9], [3.16, 1.38, 0.64], [7.13, 0.43, 10.58], [1.26, 3.27, 7.17]], "O": [[6.82, 2.75, 10.04], [6.47, 0.06, 5.3], [3.43, 9.86, 4.25], [4.57, 1.73, 9.41], [10.66, 9.21, 4.23], [7.61, 10.69, 7.32], [2.34, 3.79, 6.32], [4.51, 7.71, 4.94], [1.33, 0.23, 4.17], [0.62, 0.22, 9.03], [6.27, 5.83, 4.77], [0.59, 9.07, 10.04], [7.24, 0.83, 0.94], [4.22, 0.55, 0.49], [8.31, 0.33, 9.9], [6.96, 8.4, 5.44], [8.73, 5.62, 5.43], [3.78, 5.62, 1.2], [5.31, 3.7, 8.22], [8.37, 9.81, 3.82], [0.27, 6.5, 9.62], [5.04, 7.84, 0.56], [9.82, 9.77, 8.52], [0.49, 4.36, 7.77], [7.75, 7.53, 1.02], [6.4, 1.74, 7.03], [2.2, 7.55, 0.38], [2.86, 8.45, 8.09], [1.82, 2.35, 8.17], [4.85, 3.3, 5.79], [7.03, 4.14, 6.53], [5.06, 3.77, 1.99], [3.75, 10.31, 6.73], [4.99, 1.62, 3.32], [4.58, 3.95, 10.59], [8.11, 1.51, 3.08], [0.23, 4.1, 1.07], [2.27, 6.16, 8.12], [3.06, 2.25, 1.71], [9.9, 3.45, 3.32], [3.13, 1.36, 5.54], [10.17, 0.19, 5.65], [0.39, 2.5, 6.25], [6.14, 5.46, 0.69], [8.81, 2.82, 1.09], [7.4, 3.84, 4.08], [4.27, 6.83, 9.11], [9.25, 7.7, 3.13], [6.01, 10.88, 10.05], [5.9, 6.7, 7.12], [9.46, 1.42, 7.85], [6.77, 7.21, 9.65], [2.19, 1.42, 10.7], [5.32, 8.97, 8.07], [8.81, 2.28, 5.5], [3.74, 10.48, 9.3], [1.62, 4.45, 10.17], [9.07, 5.42, 1.78], [3.59, 7.99, 2.62], [0.07, 2.62, 10.18], [3.3, 3.44, 3.8], [9.75, 0.43, 1.48], [10.49, 7.51, 0.91], [1.37, 9.91, 6.06], [5.69, 9.29, 3.39]], "P": [[5.4, 2.99, 9.74], [0.34, 10.39, 4.98], [5.87, 3.17, 6.89], [4.21, 2.69, 2.7], [3.9, 9.62, 8.08], [4.29, 8.72, 3.75], [7.49, 4.92, 5.18], [8.59, 1.31, 1.57]], "Si": [[8.79, 0.06, 8.42], [1.12, 5.31, 8.88], [6.91, 9.71, 4.47], [5.65, 7.42, 8.55], [0.65, 7.62, 10.73], [6.42, 6.97, 0.28], [2.7, 10.8, 5.42], [5.93, 7.18, 5.6], [3.62, 7.19, 1.08], [3.26, 2.95, 5.35], [1.2, 1.66, 9.46], [10.03, 1.7, 6.38], [8.62, 2.74, 3.99], [9.15, 7.02, 1.66], [9.77, 3.96, 1.78]]}}, "density": {"method": "The volume that VASP's r²SCAN+rVV10 gave after the learned potential's quench.", "known_error": "It was 4% from the measured density (root mean square) in 45 oxide glasses and dense films.", "g_per_cm3": 2.29}, "thermal_conductivity": {"method": "Calculated by the harmonic theory of Allen and Feldman, in r²SCAN+rVV10 without spin, by our plane-wave PAW DFT code. That relaxed the cell's atoms again at its volume, to 0.003 eV/Å, and found its force constants by perturbation theory, at 500 eV and Γ. They were interpolated to 4×4×4 wavevectors, with the long-ranged forces of the Born charges. A mode's diffusivity sums its couplings to the others by the heat flux, and we gave that sum's delta function a Gaussian's standard deviation of 1.7 meV, which is four spacings of the lower half of the modes. The modes have Bose–Einstein statistics, and the structure is frozen at every temperature. Anharmonicity, the long free paths of sound waves, any electrons' heat and a film's interfaces are left out.", "known_error": "It usually reads low, and it failed its check on films. For about 55 bulk oxide glasses at room temperature, it gave a median 0.8 of the measured value, and 0.65 to 1.1 for eight in ten. About a quarter of those were measured as diffusivities, which we multiplied by our own heat capacities. For 19 oxide and nitride films the median was 0.8 too, but that range was 0.5 to 1.6, and it predicted the changes between one laboratory's films no better than assuming none. In–Zn and In–Ga–Zn oxides read 0.45 to 0.75, and no oxide of Hf or Zr could be checked. Other temperatures are nearly unchecked, and the cold values can be much lower still, as Si₃N₄'s was at 100 K.", "at_300_k_w_per_m_k": 0.832, "along_x_y_and_z_at_300_k_w_per_m_k": [0.789, 0.775, 0.933], "by_temperature_w_per_m_k": {"100 K": 0.425, "150 K": 0.581, "200 K": 0.691, "250 K": 0.771, "300 K": 0.832, "400 K": 0.919, "500 K": 0.976, "600 K": 1.01}}, "dielectric_response": {"method": "Perturbation theory in r²SCAN+rVV10 by our DFT code, on a shifted 2×2×2 mesh, with the ions' part from the harmonic modes at Γ. One soft mode can dominate that part in a cell.", "known_error": "These weren't themselves checked against measurements. In 356 oxide cells both constants were a median 2% above those of a method in VASP, whose static constant erred by about 25% against measured oxides. That one was 1.6 to 1.8 times too high for five of nine films with much La or Zr, and only 0.4 to 0.6 of the four highest measured constants, those of Nb₂O₅, SrTa₂O₆, LaLuO₃ and a bismuth borate.", "electronic_dielectric_constant": 2.23, "static_dielectric_constant": 4.19, "mean_born_charges_e": {"B": 2.39, "O": -1.55, "P": 3.43, "Si": 3.29}}, "run_times": ["r²SCAN+rVV10 relaxation, perturbation theory with a field and Allen–Feldman sums in our DFT code (98 atoms): 311 s on 16 vCPUs (AMD EPYC)."]}